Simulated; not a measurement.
{"formula": "Cs4AgBi", "space_group": "C2/c", "property": "relaxed structure and formation energy", "method": {"name": "r²SCAN", "program": "dft", "known_error": "On alloys and other crystals with few anions or none in our tests, it missed measured formation enthalpies by 0.05 eV per atom and volumes by 1.5% on average. Its competing phases and elements may have used any of our builds. Put on one zero, their energies agreed within 0.13 meV per atom in nine of ten, but about one magnetic run in fifty ended in another state."}, "notes": ["The values with spin–orbit coupling rest on a further run, with no atom moved. All the others leave it out.", "The hull is built from a list of measured and predicted phases of these elements, in the same method. Most of those were relaxed by a learned potential and then loosely by DFT, which in a few left the potential's cell as it was.", "In our tests the cohesive energies of 22 transition metals missed by 0.4 eV per atom on average, and a compound carries its elements' errors in proportion.", "Without spin–orbit coupling, which lowers free atoms of Tl, Pb, Bi and Po, the cohesive energy is too high.", "A label such as Cs1 counts that element's sites, in the structure's order.", "The formation energy is relative to bcc Cs, fcc Ag and rhombohedral Bi.", "Our list of phases has no other structure of this formula, so none was compared.", "Its two gaps alone don't show whether spin–orbit coupling has inverted the bands.", "In an intermetallic compound, boride, carbide or silicide of a transition metal, the gap in r²SCAN can be too wide as well as too narrow."], "caution": "Some of these results are doubtful; see the notes after them.", "structure": {"cell": {"a": 11.148, "b": 17.328, "c": 6.999, "beta": 109.36}, "sites": [["Cs", "8f", 0.1282, 0.1764, 0.0851], ["Cs", "8f", 0.1856, 0.4346, 0.3392], ["Ag", "4e", 0, -0.0047, 0.25], ["Bi", "4e", 0, 0.6399, 0.25]], "relaxed_in": "r²SCAN", "before_relaxation": {"source": "a calculated one from the Alexandria database", "space_group": "C2/c", "cell": {"a": 12.008, "b": 17.345, "c": 8.558, "beta": 122.14}, "sites": [["Cs", "8f", 0.1281, 0.1779, 0.0768], ["Cs", "8f", 0.1898, 0.4471, 0.2561], ["Ag", "4e", 0, 0.0094, 0.25], ["Bi", "4e", 0, 0.6385, 0.25]]}}, "values": {"formation_energy_eV_per_atom": -0.278, "energy_above_hull_meV_per_atom": 51, "cohesive_energy_eV_per_atom": 1.59, "band_gap_eV": 0.48, "gap_is_direct": false, "least_direct_gap_eV": 0.49, "density_g_per_cm3": 4.42, "volume_Å3_per_atom": 53.15, "magnetic_order": "none", "formation_energy_with_spin_orbit_eV_per_atom": -0.277, "band_gap_with_spin_orbit_eV": 0.4, "least_direct_gap_with_spin_orbit_eV": 0.46, "dimensions_of_bonding": 3, "is_polar": false, "nearest_neighbours_Å": {"Ag–Ag": 3.5, "Cs–Ag": 3.76, "Cs–Bi": 3.93}, "neighbours": {"Cs1": "2 Ag at 3.76 and 3.78 Å, 2 Bi at 3.93 and 3.97 Å and 7 Cs at 4.18 to 4.78 Å", "Cs2": "2 Ag at 3.90 and 3.92 Å, 7 Cs at 3.91 to 4.78 Å and 3 Bi (1 at 4.06, 1 at 4.16 and 1 at 4.26 Å)", "Ag": "2 Ag at 3.50 Å and 8 Cs at 3.76 to 3.92 Å", "Bi": "10 Cs at 3.93 to 4.26 Å"}, "lowest_mixture_of_other_formulas": [{"formula": "Cs3Bi", "space_group": "Fm-3m", "share_of_atoms": 0.667, "formation_energy_eV_per_atom": -0.493, "structure_is_from": "the Materials Project"}, {"formula": "Ag", "share_of_atoms": 0.167}, {"formula": "Cs", "share_of_atoms": 0.167}], "energy_above_that_mixture_meV_per_atom": 51}, "notes_on_the_results": {"notes": ["DFT reaches this structure both by itself and after a learned potential has taken the relaxation's first steps. No distortion of lower symmetry was looked for, except any that an order of spins or orbitals brings, so the crystal may be unstable against one.", "With a gap as narrow as this crystal's, r²SCAN can put the wrong valley lowest, as it does in Ge.", "The crystal's relaxation moved far from the starting structure.", "No moments survive from a start with parallel spins.", "The band gap is indirect, from a point near k = (0.47, 0.07, 0) to the zone-boundary point k = (0.5, 0.5, 0). At their nearest, the two edges' k-points lie 0.16 Å⁻¹ apart. The least direct gap lies at the zone-boundary point k = (0.5, 0.5, 0). Here k is in the reciprocal axes of the conventional cell."]}, "run_times": {"relaxation_and_ground_state": ["The learned potential PET-MAD, first guess at the structure, which DFT may not use (12 atoms): 11 s on 4 vCPUs (Intel Xeon).", "r²SCAN single point, 3 runs (12 atoms): from 13 s (24 k-points) to 35 s (16 k-points, spin-polarised) on 4 vCPUs (Intel Xeon), summing to 81 s.", "r²SCAN single point, 3 runs (12 atoms, 96 k-points): 13 to 21 s each on 16 vCPUs (Intel Xeon), summing to 53 s.", "r²SCAN relaxation, 6 runs (12 atoms): from 8 s (36 k-points, 2 steps) to 38 s (72 k-points, 5 steps) on 16 vCPUs (Intel Xeon), summing to 2.1 min.", "r²SCAN single point with band energies, 2 runs (12 atoms, 45 k-points): 13 s (bands at 34 k-points) and 27 s (bands at 93 k-points) on 16 vCPUs.", "r²SCAN+SOC single point with band energies, 2 runs (12 atoms, 24 k-points): 33 s (with a search for the band edges over many further k-points) and 38 s (bands at 12 k-points) on 16 vCPUs (Intel Xeon).", "Together these used 83 vCPU-minutes."]}}